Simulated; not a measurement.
{"formula": "Na2Sr2MoO6", "space_group": "C2/m", "property": "band gap", "method": {"name": "HSE06, without phonons or spin–orbit coupling, but for the values that name the coupling", "program": "dft", "known_error": "In our tests on 35 oxides of early transition metals to which it gave over 4 eV, HSE06's gap was always wider than the measured one, mostly an edge of absorption, by 1.0 eV on average."}, "structure": {"cell": {"a": 6.091, "b": 10.247, "c": 5.801, "beta": 104.18}, "sites": [["Na", "4g", 0, 0.1379, 0], ["Sr", "4h", 0, 0.338, 0.5], ["Mo", "2c", 0, 0, 0.5], ["O", "4i", 0.2094, 0, 0.2981], ["O", "8j", 0.1773, 0.137, 0.6911]], "relaxed_in": "r²SCAN", "starting_structure": "a calculated one from the Alexandria database"}, "values": {"band_gap_eV": 4.02, "gap_type": "direct", "valence_top_at": "Γ", "conduction_bottom_at": "Γ", "least_direct_gap_eV": 4.02, "band_gap_with_spin_orbit_eV": 4.02}, "ground_state": {"method": "r²SCAN", "program": "dft", "energy_above_hull_meV_per_atom": 99, "band_gap_eV": 2.99, "magnetic_order": "none"}, "notes_on_the_results": {"notes": ["Spin–orbit coupling doesn't change the gap in r²SCAN on this structure, and so is taken not to change HSE06's."]}, "run_times": {"this_property": ["HSE06 single point (11 atoms, 4×4×4 k-mesh): 81 s on 16 vCPUs (AMD EPYC).", "r²SCAN+SOC single point with band energies (11 atoms, 60 k-points, with a search for the band edges): 52 s on 16 vCPUs (AMD EPYC).", "Together these used 35 vCPU-minutes.", "Of these, the runs added for a study of the band edges with spin–orbit coupling used 14 vCPU-minutes."]}}